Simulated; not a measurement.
{"formula": "Na2MgInF7", "space_group": "Pnma", "property": "refractive index and optical absorption", "method": {"name": "r²SCAN by independent particles, moved to HSE06's gap, without excitons, local fields, phonons or spin–orbit coupling", "program": "dft", "known_error": "In our tests on 54 crystals with direct gaps over 1.2 eV, it missed the refractive index measured below the gap by 3% on average, while Abbe numbers were about a quarter too high, and absorption near the edge was often only half the measured."}, "notes": ["The onsets rest on HSE06's gap, which is too narrow in such halides, and leave out excitons, which lower a real edge and so take back part of that error. In our tests on five, that gap lay from 1.5 eV under the measured edge of absorption to 0.3 above it.", "The remaining notes are on the crystal's structure and ground state.", "The gap of a halide in r²SCAN is typically 25 to 35% too narrow, by our tests."], "caution": "The crystal's structure or ground state is in some doubt; see the notes after the results.", "values": {"refractive_index_at_long_wavelengths": 1.4, "electronic_permittivity": 1.96, "refractive_index_at_589_nm": 1.41, "birefringence_at_long_wavelengths": 0.004, "birefringence_at_589_nm": 0.004, "abbe_number": 89, "onset_of_direct_absorption_at_1_per_μm_eV": 7.54, "onset_above_band_gap_eV": 0.12, "onset_of_direct_absorption_at_10_per_μm_eV": 8.09, "direct_absorption_at_589_nm_per_μm": 0, "efficiency_of_an_ideal_solar_cell_0.5_μm_thick_by_direct_absorption_percent": 0.0}, "structure": {"cell": {"a": 10.229, "b": 7.282, "c": 7.459}, "sites": [["Na", "4a", 0, 0, 0], ["Na", "4c", 0.232, 0.25, 0.2584], ["Mg", "4b", 0, 0, 0.5], ["In", "4c", 0.2263, 0.25, 0.7321], ["F", "4c", 0.0661, 0.25, 0.4872], ["F", "4c", 0.1367, 0.25, 0.9836], ["F", "4c", 0.3451, 0.25, 0.5101], ["F", "8d", 0.1248, -0.007, 0.704], ["F", "8d", 0.1353, 0.5538, 0.3207]], "relaxed_in": "r²SCAN", "starting_structure": "a measured one from the Crystallography Open Database"}, "ground_state": {"method": "r²SCAN", "program": "dft", "energy_above_hull_meV_per_atom": 0, "magnetic_order": "none"}, "notes_on_the_results": {"notes": ["Every transition is moved up by 1.42 eV, which makes the least direct gap 7.42 eV, as in HSE06. That is also its band gap.", "The transition across r²SCAN's least direct gap, at Γ, is weak: its Kane energy 2|p|²/m is 0.25 eV, as a mean over polarisations (0.00 along a, 0.75 along b and 0.00 along c). That is summed over the 4 transitions within about 0.03 eV of the lowest. The first transition at that point whose mean Kane energy is 1 eV or more lies 0.28 eV higher.", "Some polarisation reaches 1 per μm at 7.51 eV, and at 7.67 eV all of them do, a spread of 0.16 eV. By axis, it is first reached at 7.67 eV along a, 7.58 eV along b and 7.51 eV along c.", "Up to 14 eV, the mean ε₂, smoothed by 0.1 eV, has peaks of 0.91 at 9.1 eV and 1.2 at 11.5 eV.", "The remaining notes are on the crystal's structure and ground state.", "The crystal's relaxation moved far from the starting structure."]}, "run_times": {"this_property": ["HSE06 single point with band energies (44 atoms, 12 k-points, bands at 6 k-points): 41 s on 16 vCPUs (AMD EPYC).", "r²SCAN single point with independent-particle optics (44 atoms, 36 k-points, 18-point k-mesh for the optics, 311 bands, k·p interpolation between the k-points): 40 s on 16 vCPUs (AMD EPYC).", "r²SCAN single point with independent-particle optics (44 atoms, 36 k-points, 1 k-point for the optics, 86 empty bands): 20 s on 16 vCPUs (AMD EPYC).", "Together these used 27 vCPU-minutes."]}}